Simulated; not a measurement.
{"formula": "MoP", "space_group": "P-6m2", "property": "electron–phonon coupling and superconductivity", "method": {"name": "Harmonic phonons and their coupling to the electrons by linear response in r²SCAN, without spin–orbit coupling, and then the isotropic Eliashberg equations, with an assumed μ* of 0.13, the conventional value (arXiv:cond-mat/9604124), which we take at the phonons' root mean square energy", "program": "dft", "known_error": "In our tests on 39 superconductors it gave 0.3 to 5.5 times the measured transition temperature, and typically 1.3 times, on 20 its λ was typically 1.5 times the value inferred from experiment, and a few metals that hardly superconduct, or don't, got transitions of up to 12 K."}, "notes": ["The mesh of phonons stands for a supercell 13 Å wide. The electrons' smearing of 0.4 eV, with which the phonons were calculated, can hide a weak charge-density wave.", "A transition temperature of zero means that none was found down to 0.1 K."], "caution": "Some of these results are doubtful; see the notes after them.", "values": {"electron_phonon_coupling_lambda": 0.28, "lambda_by_the_element_that_moves": {"Mo": 0.17, "P": 0.11}, "three_lowest_branches_share_of_lambda_percent": 68, "most_strongly_coupled_share_of_the_zone_that_gives_half_of_lambda_percent": 40, "superconducting_temperature_K": 0.0, "superconducting_temperature_at_other_mu_star_K": {"0.10": 0, "0.16": 0}, "superconducting_temperature_anisotropic_K": 0.0, "sommerfeld_coefficient_with_phonon_enhancement_mJ_per_K2_per_mol_of_formula_units": 2.2, "states_of_both_spins_at_fermi_level_per_eV_per_atom": 0.37, "plasma_energy_eV": 5.5, "root_mean_square_fermi_speed_1e6_m_per_s": 0.67, "coupling_weighted_logarithmic_mean_phonon_energy_meV": 29, "coupling_weighted_root_mean_square_phonon_energy_meV": 34, "lambda_times_mean_square_phonon_energy_meV2": 320, "phonon_energy_below_which_half_of_lambda_lies_meV": 26, "highest_phonon_energy_meV": 55}, "measured": ["The measured Sommerfeld coefficient is 2.37 mJ/K² per mole of formula units, from the heat capacity, on a single crystal (Kumar et al., Nature Communications, 2019).", "A measured coefficient includes the enhancement of the electrons' mass by phonons and by spin fluctuations.", "Measured: Sommerfeld coefficient 1.19 mJ/(K² mol of atoms) (from the heat capacity, on a single crystal)."], "structure": {"cell": {"a": 3.235, "c": 3.182}, "sites": [["Mo", "1a", 0, 0, 0], ["P", "1d", "1/3", "2/3", 0.5]], "relaxed_in": "r²SCAN", "starting_structure": "a measured one from the Crystallography Open Database"}, "ground_state": {"method": "r²SCAN", "program": "dft", "energy_above_hull_meV_per_atom": 0, "magnetic_order": "none"}, "notes_on_the_results": {"notes": ["With an eighth of the points on the mesh for the Fermi surface, λ comes out 1% lower. The full mesh's density of states is within 3% of the converged one. The phonons' own mesh wasn't refined."]}, "run_times": {"this_property": ["r²SCAN single point (2 atoms, 7×7×7 k-mesh): 1 s on 4 vCPUs (AMD EPYC).", "r²SCAN relaxation, 2 runs (2 atoms, 4 steps): 10 s (16×16×16 k-mesh) and 18 s (21×21×21 k-mesh) on 4 vCPUs (AMD EPYC).", "r²SCAN DFPT electron–phonon coupling with its ground state, Boltzmann resistivity and Eliashberg equations (2 atoms, 12×12×12 k-mesh, 4×4×4 q-mesh, 30×30×30 fine k- and q-mesh): 15 min on 16 vCPUs (AMD EPYC).", "Together these used 4.0 vCPU-hours."]}}